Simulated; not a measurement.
{"material": "BaSn₀.₅Ge₀.₅O₃/K₀.₅Na₀.₅TaO₃ on SrTiO₃(001)", "family": "junctions of perovskite oxides", "design": {"substrate": "SrTiO3", "face": "001", "first": "BaSn0.5Ge0.5O3", "second": "K0.5Na0.5TaO3"}, "junction": "BaSn₀.₅Ge₀.₅O₃/K₀.₅Na₀.₅TaO₃ on SrTiO₃(001)", "structure": "perovskite", "substrate": "SrTiO₃", "face": "(001)", "method": {"program": "dft", "version": "0.2.0 for most permittivities and relaxations of superlattices", "settings": "PAW at 520 eV. Each layer is relaxed in r²SCAN as a strained bulk crystal. Its band edges are those of a dielectric-dependent hybrid, which is PBE0 with its share of exact exchange set once to the inverse of the layer's electronic permittivity in r²SCAN. r²SCAN adds the shifts from a finer k-mesh and from spin–orbit coupling. The potentials at the atoms of an r²SCAN superlattice line up the two layers, whose middles are held while the interfaces relax, and the barriers are the mean of its two interfaces'."}, "check_against_measurements": {"summary": "The barrier for holes was compared with five measured junctions (Schafranek et al., 2011; Treske et al., 2015; Baniecki et al., 2017; Kim et al., 2019; Hoffmann et al., 2026), which are too few for a verdict. Two of the five are photoemission values that their authors think 0.3 and 0.4 eV too small, and two more junctions were left out since laboratories disagree. Its mean error was 0.58 eV in a value, more than the measured values' mean size of 0.34 eV, and 0.43 eV in a change between two junctions, which beats predicting no change (0.73 eV) only through one of the five. Two barriers calculated as 1.1 eV were measured as 0.16 and 0.30 eV, and one calculated as −0.54 eV as 0.15 eV. HSE06, which hadn't been chosen beforehand, did better on the same five, with 0.37 eV in a value and 0.16 eV in a change. The barrier for electrons did worse than predicting no change, with a mean error of 1.2 eV on six junctions, whose values were derived from valence offsets and gaps, or from tunnelling fits that their authors call underestimates (Kim et al., 2017 and 2019; Cho et al., 2021). Alloys and the gaps are unchecked.", "properties": {"barrier for holes": {"bar": "missed, with too few cases, an error in a change of 0.43 eV, against a bar of 0.35 and 0.73 for predicting no change, and an error in a value of 0.58 eV, against a bar of 0.17", "least_change_taken_as_resolved": "0.75 eV"}}, "failed": {"barrier for electrons": "an error in a change of 0.83 eV, against a bar of 0.13 and 0.27 for predicting no change"}}, "warnings": "An alloy is one small ordered cell, the interfaces are undoped, and the atoms don't vibrate. Whether a layer could be grown, or would relax its strain, separate or take another structure, is untested. Each bulk layer keeps a centre of inversion, so a ferroelectric is calculated unpolarised. The superlattice's free planes can polarise. In five junctions with a titanate, barring their moves in the plane changed the r²SCAN line-up by up to 0.05 eV. Relaxed in the DFT code's r²SCAN, eleven alloys' lattice constants lay from 0.1% below to 0.8% above the interpolated ones, so an alloy's strains can be out by that much. Two B cations in equal amounts are in rock-salt order, whose gap may be far from a random alloy's. The layers share an AO plane at one interface and a BO₂ plane at the other, and the barriers are the mean of the two. Those planes leave no charge even where the cations' valences differ, so any electron gas is left out.", "definitions": "The barrier for electrons is the second layer's conduction edge less the first's, and that for holes is the first's valence edge less the second's. Of the four methods, the last is the result, and the only one that the check against measurements speaks of. The substrate only sets the lattice in the plane. Strain is positive under tension, against a lattice that in an alloy is interpolated linearly between calculated ones.", "barriers_from_the_first_layer_into_the_second_eV": {"r²SCAN": {"electrons": 1.346, "holes": 0.257}, "HSE06": {"electrons": 1.459, "holes": 0.082}, "dielectric-dependent hybrid": {"electrons": 1.484, "holes": 0.044}, "that hybrid with spin–orbit coupling": {"electrons": 1.334, "holes": 0.05}}, "calculated_alignment": "between straddling and staggered, as one barrier is under 0.1 eV", "layers": [{"material": "BaSn₀.₅Ge₀.₅O₃", "is_an_ordered_model_of_an_alloy": true, "strains_along_the_cell_vectors_in_the_plane_percent": [-2.95, -2.95], "principal_strains_in_the_plane_percent": [-2.95, -2.95], "strain_along_the_growth_percent": 2.18, "mean_bonds_A": {"Sn–O": 2.058, "Ge–O": 1.916}, "mean_B_O_B_angles_degrees": {"in the plane": 180.0, "across the plane": 180.0}, "electronic_permittivity_r2scan": 4.56, "share_of_exact_exchange": 0.219, "orbitals_of_the_edges_r2scan": {"valence": {"O 2p": 1.0}, "conduction": {"O 2s": 0.255, "O 2p": 0.005, "Sn 5s": 0.402, "Ge 4s": 0.316, "Ba 6s": 0.018}}, "gap_eV": {"r²SCAN": 1.202, "HSE06": 2.219, "dielectric-dependent hybrid": 2.621, "that hybrid with spin–orbit coupling": 2.625}, "structure_before_relaxing_A": {"symbols": ["O", "O", "O", "O", "O", "O", "O", "O", "O", "O", "O", "O", "Sn", "Ge", "Ge", "Sn", "Ba", "Ba", "Ba", "Ba"], "cell": [[5.524, 0.0, 0.0], [0.0, 5.524, 0.0], [0.0, 0.0, 8.194994]], "positions": [[1.2429, 1.5191, -0.204893], [4.0049, 1.2429, 0.204893], [1.5191, 4.2811, -0.204893], [4.2811, 4.0049, 0.204893], [0.276176, 0.0, 2.048749], [2.485824, 2.762, 2.048749], [1.2429, 1.5191, 4.30239], [4.0049, 1.2429, 3.892604], [1.5191, 4.2811, 4.30239], [4.2811, 4.0049, 3.892604], [-0.276176, 0.0, 6.146246], [3.038176, 2.762, 6.146246], [0.0, 0.0, 0.0], [2.762, 2.762, 0.0], [0.0, 0.0, 4.097497], [2.762, 2.762, 4.097497], [2.762, 0.0, 2.048749], [0.0, 2.762, 2.048749], [2.762, 0.0, 6.146246], [0.0, 2.762, 6.146246]]}, "structure_after_relaxing_A": {"symbols": ["O", "O", "O", "O", "O", "O", "O", "O", "O", "O", "O", "O", "Sn", "Ge", "Ge", "Sn", "Ba", "Ba", "Ba", "Ba"], "cell": [[5.524, 0.0, 0.0], [0.0, 5.524, 0.0], [-6e-05, 0.0, 8.224109]], "positions": [[1.438975, 1.438962, 8.224016], [4.085032, 1.439028, 7.6e-05], [1.438908, 4.084972, 8.224033], [4.084965, 4.085038, 9.3e-05], [7e-05, -3.5e-05, 2.104898], [2.7619, 2.761965, 2.007157], [1.323002, 1.322972, 4.11213], [4.201005, 1.323038, 4.111962], [1.322936, 4.200962, 4.112148], [4.200938, 4.201028, 4.111979], [5.52387, 3.5e-05, 6.119212], [2.76204, 2.762035, 6.216952], [-0.0, 0.0, -0.0], [2.762, 2.762, 0.0], [-3e-05, 0.0, 4.112055], [2.76197, 2.762, 4.112055], [2.761967, -6e-06, 2.056028], [4e-06, 2.761994, 2.056027], [2.761974, 6e-06, 6.168082], [-6.3e-05, 2.762006, 6.168082]]}}, {"material": "K₀.₅Na₀.₅TaO₃", "is_an_ordered_model_of_an_alloy": true, "strains_along_the_cell_vectors_in_the_plane_percent": [-0.77, -0.77], "principal_strains_in_the_plane_percent": [-0.77, -0.77], "strain_along_the_growth_percent": 1.34, "mean_bonds_A": {"Ta–O": 1.974}, "mean_B_O_B_angles_degrees": {"in the plane": 168.3, "across the plane": 180.0}, "electronic_permittivity_r2scan": 4.78, "share_of_exact_exchange": 0.209, "orbitals_of_the_edges_r2scan": {"valence": {"O 2p": 0.999}, "conduction": {"O 2p": 0.012, "Ta 5d": 0.988}}, "gap_eV": {"r²SCAN": 2.805, "HSE06": 3.76, "dielectric-dependent hybrid": 4.149, "that hybrid with spin–orbit coupling": 4.009}, "structure_before_relaxing_A": {"symbols": ["O", "O", "O", "O", "O", "O", "O", "O", "O", "O", "O", "O", "Ta", "Ta", "Ta", "Ta", "K", "Na", "K", "Na"], "cell": [[5.524, 0.0, 0.0], [0.0, 5.524, 0.0], [0.0, 0.0, 7.909714]], "positions": [[1.2429, 1.5191, -0.197741], [4.0049, 1.2429, 0.197741], [1.5191, 4.2811, -0.197741], [4.2811, 4.0049, 0.197741], [0.276203, 0.0, 1.977429], [2.485797, 2.762, 1.977429], [1.5191, 1.2429, 4.152598], [4.2811, 1.5191, 3.757116], [1.2429, 4.0049, 4.152598], [4.0049, 4.2811, 3.757116], [-0.276203, 0.0, 5.932286], [3.038203, 2.762, 5.932286], [0.0, 0.0, 0.0], [2.762, 2.762, 0.0], [0.0, 0.0, 3.954857], [2.762, 2.762, 3.954857], [2.762, 0.0, 1.977429], [0.0, 2.762, 1.977429], [2.762, 0.0, 5.932286], [0.0, 2.762, 5.932286]]}, "structure_after_relaxing_A": {"symbols": ["O", "O", "O", "O", "O", "O", "O", "O", "O", "O", "O", "O", "Ta", "Ta", "Ta", "Ta", "K", "Na", "K", "Na"], "cell": [[5.524, 0.0, 0.0], [0.0, 5.524, 0.0], [0.0, -4e-05, 7.978553]], "positions": [[1.226007, 1.535953, 7.9787], [4.015701, 1.253702, -0.0001], [1.508299, 4.270257, 7.978653], [4.297993, 3.988006, -0.000147], [-0.000165, -1e-05, 1.994638], [2.762197, 2.76199, 1.994638], [1.508299, 1.253682, 3.989176], [4.297993, 1.535973, 3.989424], [1.226007, 3.987986, 3.989129], [4.015701, 4.270278, 3.989376], [5.524165, -3e-05, 5.983914], [2.761803, 2.76197, 5.983914], [0.0, 0.0, -0.0], [2.762, 2.762, -0.0], [0.0, -2e-05, 3.989276], [2.762, 2.76198, 3.989276], [2.761964, -1e-05, 1.994638], [-5e-05, 2.76199, 1.994638], [2.762036, -3e-05, 5.983914], [5e-05, 2.76197, 5.983914]]}}], "superlattice": {"thicknesses_A": {"BaSn₀.₅Ge₀.₅O₃": 22.6, "K₀.₅Na₀.₅TaO₃": 25.9}, "atoms_held": [1, 3, 6, 8, 11, 14, 17, 20, 23, 26, 29, 31, 34, 36, 39, 42, 45, 48, 51, 53, 56, 59, 63, 66, 70, 73, 76, 79, 82, 85, 89, 92, 95, 98, 102, 105, 108, 111, 115, 118], "structure_before_relaxing_A": {"symbols": ["O", "O", "O", "O", "O", "O", "O", "O", "O", "O", "O", "O", "O", "O", "O", "O", "O", "O", "O", "O", "O", "O", "O", "O", "O", "O", "O", "O", "O", "O", "O", "O", "O", "Sn", "Sn", "Sn", "Ge", "Ge", "Ge", "Ge", "Ge", "Sn", "Sn", "Sn", "Ba", "Ba", "Ba", "Ba", "Ba", "Ba", "Ba", "Ba", "Ba", "Ba", "Ba", "O", "O", "O", "O", "O", "O", "O", "O", "O", "O", "O", "O", "O", "O", "O", "O", "O", "O", "O", "O", "O", "O", "O", "O", "O", "O", "O", "O", "O", "O", "O", "O", "O", "O", "O", "O", "O", "O", "O", "Ta", "Ta", "Ta", "Ta", "Ta", "Ta", "Ta", "Ta", "Ta", "Ta", "Ta", "Ta", "Ta", "K", "K", "K", "Na", "Na", "Na", "K", "K", "K", "K", "Na", "Na", "Na"], "cell": [[5.524, 0.0, 0.0], [0.0, 5.524, 0.0], [-0.000165, -0.00013, 48.546597]], "positions": [[1.43887, 1.438832, 48.546504], [1.438975, 1.438962, 8.224016], [1.438915, 1.438962, 16.448125], [4.084972, 1.439028, 8.224185], [4.084912, 1.439028, 16.448294], [1.438803, 4.084842, 48.546521], [1.438908, 4.084972, 8.224033], [1.438848, 4.084972, 16.448142], [4.084905, 4.085038, 8.224202], [4.084845, 4.085038, 16.448311], [7e-05, 5.523965, 2.104898], [1e-05, 5.523965, 10.329007], [-5e-05, -3.5e-05, 18.553116], [2.7619, 2.761965, 2.007157], [2.76184, 2.761965, 10.231266], [2.76178, 2.761965, 18.455375], [1.323002, 1.322972, 4.11213], [1.322942, 1.322972, 12.336239], [1.322882, 1.322972, 20.560348], [4.201005, 1.323038, 4.111962], [4.200945, 1.323038, 12.336071], [4.200885, 1.323038, 20.56018], [1.322936, 4.200962, 4.112148], [1.322876, 4.200962, 12.336257], [1.322816, 4.200962, 20.560366], [4.200938, 4.201028, 4.111979], [4.200878, 4.201028, 12.336088], [4.200818, 4.201028, 20.560197], [5.52387, 3.5e-05, 6.119212], [5.52381, 3.5e-05, 14.343321], [2.76204, 2.762035, 6.216952], [2.76198, 2.762035, 14.441061], [2.76192, 2.762035, 22.66517], [-0.0, 0.0, -0.0], [5.52394, 0.0, 8.224109], [5.52388, 0.0, 16.448218], [2.76194, 2.762, 8.224109], [2.76188, 2.762, 16.448218], [5.52397, 0.0, 4.112055], [5.52391, 0.0, 12.336164], [5.52385, 0.0, 20.560273], [2.76197, 2.762, 4.112055], [2.76191, 2.762, 12.336164], [2.76185, 2.762, 20.560273], [2.761967, -6e-06, 2.056028], [2.761907, -6e-06, 10.280137], [2.761847, -6e-06, 18.504246], [4e-06, 2.761994, 2.056027], [5.523944, 2.761994, 10.280136], [5.523884, 2.761994, 18.504245], [2.761974, 6e-06, 6.168082], [2.761914, 6e-06, 14.392191], [5.523937, 2.762006, 6.168082], [5.523877, 2.762006, 14.392191], [5.523817, 2.762006, 22.6163], [1.225842, 1.535983, 24.611085], [1.225842, 1.535943, 32.589638], [1.225842, 1.535903, 40.568191], [4.015536, 1.253692, 24.610838], [4.015536, 1.253652, 32.589391], [4.015536, 1.253612, 40.567944], [4.015536, 1.253572, 48.546497], [1.508134, 4.270287, 24.611038], [1.508134, 4.270247, 32.589591], [1.508134, 4.270207, 40.568144], [4.297828, 3.987996, 24.610791], [4.297828, 3.987956, 32.589344], [4.297828, 3.987916, 40.567897], [4.297828, 3.987876, 48.54645], [5.52367, -2e-05, 26.605576], [5.52367, -6e-05, 34.584129], [5.52367, -0.0001, 42.562682], [2.762032, 2.76198, 26.605576], [2.762032, 2.76194, 34.584129], [2.762032, 2.7619, 42.562682], [1.508134, 1.253672, 28.600114], [1.508134, 1.253632, 36.578667], [1.508134, 1.253592, 44.55722], [4.297828, 1.535963, 28.600362], [4.297828, 1.535923, 36.578915], [4.297828, 1.535883, 44.557468], [1.225842, 3.987976, 28.600067], [1.225842, 3.987936, 36.57862], [1.225842, 3.987896, 44.557173], [4.015536, 4.270268, 28.600314], [4.015536, 4.270228, 36.578867], [4.015536, 4.270188, 44.55742], [-0.0, 0.0, 22.616299], [-0.0, -4e-05, 30.594852], [-0.0, -8e-05, 38.573405], [-0.0, -0.00012, 46.551958], [2.761638, 2.76196, 30.594852], [2.761638, 2.76192, 38.573405], [2.761638, 2.76188, 46.551958], [5.523835, -1e-05, 24.610938], [5.523835, -5e-05, 32.589491], [5.523835, -9e-05, 40.568044], [2.761835, 2.76199, 24.610938], [2.761835, 2.76195, 32.589491], [2.761835, 2.76191, 40.568044], [2.762, 2.762, 0.0], [5.523835, -3e-05, 28.600214], [5.523835, -7e-05, 36.578767], [5.523835, -0.00011, 44.55732], [2.761835, 2.76197, 28.600214], [2.761835, 2.76193, 36.578767], [2.761835, 2.76189, 44.55732], [2.761799, -2e-05, 26.605576], [2.761799, -6e-05, 34.584129], [2.761799, -0.0001, 42.562682], [5.523785, 2.76198, 26.605576], [5.523785, 2.76194, 34.584129], [5.523785, 2.7619, 42.562682], [2.761871, 0.0, 22.616299], [2.761871, -4e-05, 30.594852], [2.761871, -8e-05, 38.573405], [2.761871, -0.00012, 46.551958], [5.523885, 2.76196, 30.594852], [-0.000115, 2.76192, 38.573405], [-0.000115, 2.76188, 46.551958]]}, "structure_after_relaxing_A": {"symbols": ["O", "O", "O", "O", "O", "O", "O", "O", "O", "O", "O", "O", "O", "O", "O", "O", "O", "O", "O", "O", "O", "O", "O", "O", "O", "O", "O", "O", "O", "O", "O", "O", "O", "Sn", "Sn", "Sn", "Ge", "Ge", "Ge", "Ge", "Ge", "Sn", "Sn", "Sn", "Ba", "Ba", "Ba", "Ba", "Ba", "Ba", "Ba", "Ba", "Ba", "Ba", "Ba", "O", "O", "O", "O", "O", "O", "O", "O", "O", "O", "O", "O", "O", "O", "O", "O", "O", "O", "O", "O", "O", "O", "O", "O", "O", "O", "O", "O", "O", "O", "O", "O", "O", "O", "O", "O", "O", "O", "O", "Ta", "Ta", "Ta", "Ta", "Ta", "Ta", "Ta", "Ta", "Ta", "Ta", "Ta", "Ta", "Ta", "K", "K", "K", "Na", "Na", "Na", "K", "K", "K", "K", "Na", "Na", "Na"], "cell": [[5.524, 0.0, 0.0], [0.0, 5.524, 0.0], [-0.000165, -0.00013, 48.546597]], "positions": [[1.275126, 1.52929, 48.571849], [1.438975, 1.438962, 8.224016], [1.438612, 1.438875, 16.441632], [4.084972, 1.439028, 8.224185], [4.08374, 1.437259, 16.441762], [1.520948, 4.235795, 48.615435], [1.438908, 4.084972, 8.224033], [1.440219, 4.086713, 16.441727], [4.084905, 4.085038, 8.224202], [4.085345, 4.085083, 16.441651], [-0.000768, 5.522971, 2.165634], [1e-05, 5.523965, 10.329007], [-3e-06, -0.000122, 18.539076], [2.763901, 2.762211, 2.06312], [2.76184, 2.761965, 10.231266], [2.761955, 2.76195, 18.444258], [1.337886, 1.312902, 4.143945], [1.322942, 1.322972, 12.336239], [1.314772, 1.324768, 20.541477], [4.210823, 1.337102, 4.147784], [4.200945, 1.323038, 12.336071], [4.218899, 1.334658, 20.541869], [1.313418, 4.185952, 4.147185], [1.322876, 4.200962, 12.336257], [1.305081, 4.189043, 20.541947], [4.186396, 4.210131, 4.145352], [4.200878, 4.201028, 12.336088], [4.209233, 4.198958, 20.541532], [5.524286, -0.000352, 6.132116], [5.52381, 3.5e-05, 14.343321], [2.761968, 2.761584, 6.244862], [2.76198, 2.762035, 14.441061], [2.762082, 2.761797, 22.642873], [0.000321, -7.9e-05, -0.010003], [5.52394, -0.0, 8.224109], [5.523977, -1.8e-05, 16.439387], [2.76194, 2.762, 8.224109], [2.761989, 2.761985, 16.442498], [5.523464, -0.000409, 4.13082], [5.52391, 0.0, 12.336164], [5.524005, -0.000138, 20.513384], [2.762303, 2.761892, 4.158679], [2.76191, 2.762, 12.336164], [2.762006, 2.761867, 20.542541], [2.76159, 5.524319, 2.135316], [2.761907, -6e-06, 10.280137], [2.761997, -7e-05, 18.509634], [0.000582, 2.761603, 2.124145], [5.523944, 2.761994, 10.280136], [5.523983, 2.761921, 18.48483], [2.762005, -4e-05, 6.191455], [2.761914, 6e-06, 14.392191], [5.524134, 2.762016, 6.190448], [5.523877, 2.762006, 14.392191], [5.524004, 2.761768, 22.49372], [1.25468, 1.507774, 24.662846], [1.225842, 1.535943, 32.589638], [1.227083, 1.536535, 40.557763], [4.045892, 1.28574, 24.609442], [4.015536, 1.253652, 32.589391], [4.014997, 1.25465, 40.55828], [4.003603, 1.286618, 48.61413], [1.478413, 4.237862, 24.609389], [1.508134, 4.270247, 32.589591], [1.508962, 4.267156, 40.557874], [4.2696, 4.015829, 24.662798], [4.297828, 3.987956, 32.589344], [4.297239, 3.984962, 40.557372], [4.251204, 3.992196, 48.563777], [5.524059, -0.000191, 26.614621], [5.52367, -6e-05, 34.584129], [5.524026, -0.002386, 42.544508], [2.762043, 2.761878, 26.617655], [2.762032, 2.76194, 34.584129], [2.762082, 2.760747, 42.541213], [1.511065, 1.253456, 28.604838], [1.508134, 1.253632, 36.578667], [1.51969, 1.247906, 44.529356], [4.299059, 1.53951, 28.605487], [4.297828, 1.535923, 36.578915], [4.301625, 1.544642, 44.524555], [1.224937, 3.984178, 28.605431], [1.225842, 3.987936, 36.57862], [1.222337, 3.974182, 44.524569], [4.012996, 4.270221, 28.60499], [4.015536, 4.270228, 36.578867], [4.007229, 4.268538, 44.532754], [6e-05, -0.000141, 22.625813], [5.3e-05, -2.1e-05, 30.596903], [-0.0, -8e-05, 38.573405], [0.002592, 2.4e-05, 46.492068], [2.761745, 2.761881, 30.59901], [2.761638, 2.76192, 38.573405], [2.75995, 2.757988, 46.530168], [5.524148, -0.000226, 24.584746], [5.523835, -5e-05, 32.589491], [5.524141, -0.00123, 40.574668], [2.762138, 2.761784, 24.646646], [2.761835, 2.76195, 32.589491], [2.762111, 2.760808, 40.542962], [2.762314, 2.761984, -0.085776], [5.524038, -0.000125, 28.590503], [5.523835, -7e-05, 36.578767], [5.523024, 0.000304, 44.565283], [2.762014, 2.76187, 28.620029], [2.761835, 2.76193, 36.578767], [2.759926, 2.761355, 44.494374], [2.762092, -0.000142, 26.606246], [2.761799, -6e-05, 34.584129], [2.761966, -0.001071, 42.542756], [5.524157, 2.761927, 26.666848], [5.523785, 2.76194, 34.584129], [5.522924, 2.762658, 42.537706], [2.761975, -0.000199, 22.489478], [2.761931, -0.000118, 30.59873], [2.761871, -8e-05, 38.573405], [2.762449, -0.003437, 46.545298], [5.523967, 2.761823, 30.605897], [-0.000115, 2.76192, 38.573405], [0.001239, 2.756705, 46.459843]]}}, "run_times": ["r²SCAN relaxation of a strained layer in the DFT code, 4 runs (20 atoms): 28 to 56 s each on 16 vCPUs (Intel Xeon).", "r²SCAN bands and permittivity of a strained layer in the DFT code, 2 runs (20 atoms): 89 to 137 s each on 16 vCPUs (AMD EPYC, Intel Xeon).", "r²SCAN, HSE06, dielectric-dependent hybrid and spin–orbit levels of a strained layer in the DFT code, 2 runs (20 atoms): 134 to 248 s each on 16 vCPUs (Intel Xeon).", "r²SCAN relaxation of the superlattice (120 atoms): 338 s on 16 vCPUs (Intel Xeon)."]}